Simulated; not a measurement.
{"formula": "Co5Zn4", "space_group": "I4/mmm", "property": "magnetic moments under pressure", "method": {"name": "r²SCAN, from cells of slightly less and more volume with the shape and atoms relaxed, at 0 K", "program": "dft", "known_error": "In our tests of r²SCAN on three strongly magnetic metals, the net moment's fall with pressure was within 12% of the measured one in two of them, but three times too small in YFe₂, and in 29 crystals whose d ln m/d ln V was 1 or more, another meta-GGA found no magnetic order in half, and typically differed by a factor of two in the rest."}, "notes": ["The remaining notes are on the crystal's structure and ground state.", "r²SCAN puts the magnetic metals Cr, Fe and Co too low in energy beside many of their compounds, so one that has been made can seem unstable, most of all where that element is among its competing phases.", "r²SCAN can give a metal moments that are too large, or that the real one lacks, and can choose the wrong order."], "caution": "Some of these results are doubtful; see the notes after them.", "values": {"log_moment_slope_with_log_volume": 0.54, "hydrostatic_bulk_modulus_GPa": 147}, "structure": {"cell": {"a": 7.712, "c": 3.64}, "sites": [["Co", "2a", 0, 0, 0], ["Co", "8h", 0.335, 0.335, 0], ["Zn", "8i", 0.3232, 0, 0]], "relaxed_in": "r²SCAN", "starting_structure": "a calculated one from the Alexandria database"}, "ground_state": {"method": "r²SCAN", "program": "dft", "energy_above_hull_meV_per_atom": 98, "magnetic_order": "ferromagnetic"}, "notes_on_the_results": {"notes": ["With 2% less and more volume (steps of 0.02 in ln V), and the shape and atoms relaxed, in the same magnetic order, the pressure changes by +3.09 and −2.79 GPa, which is a bulk modulus of 147 GPa. Each 1% of volume changes a by 0.34% and c by 0.32%.", "The integral of the spin density's size, which is 1.02 μB per atom, changes by −1.08% when squeezed and by +1.07% when stretched, so d ln m/d ln V is 0.54. The net moment changes by −0.068 and +0.068 μB per formula unit.", "Its elastic constants didn't settle whether the structure is mechanically stable, and these results are for it with its symmetry kept.", "The remaining notes are on the crystal's structure and ground state.", "The search of magnetic orders also led to another form, with space group Fmmm and 12.10 Å³ per atom, which is 10 meV per atom lower, and which the energy above the hull doesn't count."]}, "run_times": {"this_property": ["r²SCAN relaxation in a fixed cell, 7 runs (9 atoms, 1,029 k-points, spin-polarised): from 24 s (1 step) to 50 s (4 steps) on 16 vCPUs (Intel Xeon), summing to 4.6 min."]}}